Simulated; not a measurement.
{"formula": "Cs3Sn4Cl12", "space_group": "Im-3m", "property": "Mössbauer parameters", "of": {"nucleus": "119Sn"}, "method": {"name": "r²SCAN+rVV10", "program": "dft", "known_error": "In our tests its isomer shifts missed 27 measured ones by 0.12 mm/s on average, and its splittings were typically a quarter off, and too large for tin(II)."}, "notes": ["The parameters are for atoms at rest. Velocities are for the γ ray of 23.87 keV. The splitting has the sign of eQVzz, for the excited level's tabulated quadrupole moment Q of −132 mb (Stone, IAEA, INDC(NDS)-0833, 2021).", "The isomer shift is against CaSnO₃ or SnO₂, from the density at the nucleus by a straight line that is fitted to the measured shifts of 27 sites. How well it ranks similar crystals hasn't been tested.", "Spin–orbit coupling is left out, which can move the gradients at and beside Sn. In our tests it moved some heavy elements' by next to nothing, and Bi's in Bi₂Se₃ by over half."], "caution": "The crystal's structure or ground state is in some doubt; see the notes after the results.", "values": {"sites": {"Sn": {"isomer_shift_mm_per_s": 3.77, "quadrupole_splitting_mm_per_s": -0.14, "Vzz_1e21_V_per_m2": 1.65, "asymmetry": 0, "Vzz_axis": "along ⟨111⟩"}}}, "structure": {"cell": {"a": 10.848}, "sites": [["Cs", "6b", 0, 0.5, 0.5], ["Sn", "8c", 0.25, 0.25, 0.25], ["Cl", "24h", 0, 0.2558, 0.2558]], "relaxed_in": "r²SCAN+rVV10", "starting_structure": "a calculated one from the Alexandria database"}, "ground_state": {"method": "r²SCAN+rVV10", "program": "dft", "energy_above_hull_meV_per_atom": 62, "magnetic_order": "none"}, "notes_on_the_results": {"notes": ["By Löwdin's projections, Sn's valence shell holds 1.79 s and 1.45 p electrons, of which the p orbital along the axis of Vzz holds 0.47 electrons, and the two across it 0.49 each on average. These counts move charge from anions to cations, so they compare only between sites with like neighbours, and to about 0.03 electron. In our tests an imbalance of under 0.2 electron followed the gradient poorly. In a few test crystals an s electron was worth about +3.6 mm/s of shift, and a p electron −0.4.", "The remaining notes are on the crystal's structure and ground state.", "In our runs, under 1% of the halogen-rich crystals that began from a measured structure were metals without moments. So the real crystal may distort, split its valences or take moments, and have a gap, though HSE06 seldom opened one in such a metal's own structure."]}, "run_times": {"this_property": ["r²SCAN+rVV10 single point with electric field gradients, 2 runs (19 atoms): 15 s (7×7×7 k-mesh) and 17 s (6×6×6 k-mesh) on 16 vCPUs (Intel Xeon).", "r²SCAN+rVV10 single point (19 atoms, 6×6×6 k-mesh): 14 s on 16 vCPUs (Intel Xeon).", "Together these used 12 vCPU-minutes."]}}